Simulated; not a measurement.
{"formula": "CaAgSeF", "space_group": "P4/nmm", "property": "phonon spectrum", "method": {"name": "harmonic phonons by finite displacements in r²SCAN", "program": "Our DFT code for the forces and phonopy 4.13 for the interpolation, with our own scripts for the force constants and sums", "known_error": "In our tests of r²SCAN, 11 of 136 crystals with a measured structure had an imaginary mode, and in 7 crystals whose lowest mode was at 20i to 73i cm⁻¹, VASP's lay within 9 cm⁻¹ of it."}, "notes": ["The force constants are from frozen waves at 7 distinct wavevectors, on a superlattice that is at least 11 Å across.", "The LO–TO splitting is from Born charges and ε∞ found by perturbation theory in our DFT code with r²SCAN.", "The optical frequencies at Γ are without the shift of the longitudinal modes.", "The zone's boundary is listed only where a wave doubles the cell.", "The dispersion's lines are in the reciprocal axes of the conventional cell, and run from Γ up to the wave that doubles the primitive cell. A point with * is interpolated, which is least sure for the lowest branches, and can make a real mode imaginary. At ζ = 0 the longitudinal modes have their shift for that direction.", "A negative frequency is an imaginary one.", "The remaining notes are on the crystal's structure and ground state.", "r²SCAN puts Cu's and Ag's filled d levels too high, so such a compound's gap is typically 0.6 to 1.1 eV too narrow, and can close."], "caution": "Some of these results are doubtful; see the notes after them.", "values": {"has_imaginary_modes": true, "most_imaginary_frequency_cm-1": -14, "most_imaginary_at": "A", "highest_frequency_cm-1": 412, "optical_frequencies_at_gamma_cm-1": [39, 39, 58, 94, 94, 105, 105, 115, 141, 141, 148, 163, 165, 165, 237, 237, 237, 241, 307, 307, 310], "highest_longitudinal_frequency_at_gamma_cm-1": 412, "frequencies_at_zone_boundary_cm-1": {"M": [-14, -14, 50, 50, 108, 108, 141, 141, 145, 145, 146, 146, 158, 158, 169, 169, 192, 192, 244, 244, 252, 252, 336, 336], "A": [-14, -14, 50, 50, 108, 108, 141, 141, 143, 143, 146, 146, 160, 160, 171, 171, 192, 192, 243, 243, 252, 252, 336, 336], "Z": [25, 25, 50, 50, 56, 58, 73, 73, 93, 114, 114, 143, 143, 163, 163, 175, 184, 236, 238, 238, 242, 307, 307, 412], "X": [53, 53, 78, 78, 94, 94, 103, 103, 124, 124, 137, 137, 147, 147, 155, 155, 228, 228, 258, 258, 270, 270, 302, 302], "R": [54, 54, 79, 79, 94, 94, 103, 103, 115, 115, 137, 137, 148, 148, 159, 159, 230, 230, 258, 258, 270, 270, 305, 305]}, "dispersion_cm-1": {"(ζ, 0, 0)": {"ζ = 0": [0, 0, 0, 39, 45, 58, 94, 94, 105, 115, 136, 141, 141, 148, 163, 165, 165, 237, 237, 241, 302, 307, 307, 310], "ζ = 1/8*": [25, 26, 38, 49, 55, 67, 93, 94, 106, 117, 138, 138, 139, 149, 162, 165, 179, 228, 238, 238, 298, 304, 308, 309], "ζ = 1/4*": [47, 48, 52, 63, 70, 91, 94, 106, 112, 118, 131, 140, 143, 150, 155, 167, 207, 210, 242, 244, 283, 297, 303, 313], "ζ = 3/8*": [53, 55, 66, 79, 87, 88, 99, 111, 119, 123, 136, 140, 147, 148, 154, 157, 215, 228, 248, 255, 270, 285, 299, 310], "ζ = 1/2": [53, 53, 78, 78, 94, 94, 103, 103, 124, 124, 137, 137, 147, 147, 155, 155, 228, 228, 258, 258, 270, 270, 302, 302]}, "(ζ, ζ, 0)": {"ζ = 0": [0, 0, 0, 39, 45, 58, 94, 94, 105, 115, 136, 141, 141, 148, 163, 165, 165, 237, 237, 241, 302, 307, 307, 310], "ζ = 1/8*": [21, 35, 47, 57, 69, 76, 88, 102, 111, 118, 134, 139, 140, 151, 167, 174, 177, 221, 231, 241, 293, 294, 313, 313], "ζ = 1/4*": [17, 49, 54, 90, 92, 92, 105, 120, 124, 126, 133, 140, 143, 156, 164, 183, 206, 219, 220, 247, 259, 274, 322, 322], "ζ = 3/8*": [-6, 49, 49, 52, 105, 109, 122, 134, 141, 143, 143, 143, 149, 159, 164, 178, 204, 215, 233, 236, 251, 260, 331, 332], "ζ = 1/2": [-14, -14, 50, 50, 108, 108, 141, 141, 145, 145, 146, 146, 158, 158, 169, 169, 192, 192, 244, 244, 252, 252, 336, 336]}, "(0, 0, ζ)": {"ζ = 0": [0, 0, 0, 39, 39, 58, 94, 94, 105, 105, 117, 141, 141, 163, 165, 165, 191, 237, 237, 237, 241, 307, 307, 412], "ζ = 1/8*": [10, 10, 18, 39, 39, 58, 90, 90, 107, 107, 114, 141, 141, 165, 165, 165, 190, 237, 237, 237, 241, 307, 307, 412], "ζ = 1/4*": [19, 19, 35, 42, 42, 58, 83, 83, 106, 110, 110, 142, 142, 164, 164, 169, 188, 236, 237, 237, 241, 307, 307, 412], "ζ = 3/8*": [23, 23, 47, 47, 49, 58, 76, 76, 98, 113, 113, 142, 142, 163, 163, 173, 186, 236, 238, 238, 242, 307, 307, 412], "ζ = 1/2": [25, 25, 50, 50, 56, 58, 73, 73, 93, 114, 114, 143, 143, 163, 163, 175, 184, 236, 238, 238, 242, 307, 307, 412]}}, "density_of_states": {"bin_width_cm-1": 25, "percent_of_modes": [1, 5, 10, 8, 12, 17, 12, 2, 6, 9, 6, 3, 6, 2, 0, 0, 0], "percent_imaginary": 0.2}, "mean_frequency_cm-1": null, "zero_point_energy_meV_per_atom": null, "vibrational_entropy_J_per_K_mol_atoms": null, "isochoric_heat_capacity_J_per_K_mol_atoms": null}, "structure": {"origin_choice": 2, "cell": {"a": 3.991, "c": 9.229}, "sites": [["Ag", "2a", 0.75, 0.25, 0], ["Ca", "2c", 0.25, 0.25, 0.3624], ["Se", "2c", 0.25, 0.25, 0.7899], ["F", "2b", 0.75, 0.25, 0.5]], "relaxed_in": "r²SCAN", "starting_structure": "a calculated one, made by putting other elements into a structure from the Materials Project or the Crystallography Open Database and relaxing it with the learned potential PET-OMat"}, "ground_state": {"method": "r²SCAN", "program": "our DFT code", "energy_above_hull_meV_per_atom": 21, "magnetic_order": "none"}, "notes_on_the_results": {"notes": ["There are imaginary modes at 2 of the 7 wavevectors that were calculated. The lowest calculated mode is 14i cm⁻¹ at A. It has 100% of its kinetic energy on Ag, and moves the atoms mostly perpendicular to c. Ag moves furthest. So the crystal would probably distort at 0 K, unless zero-point motion prevents it. Heat can make such a structure stable, which harmonic phonons can't show.", "The sums over the modes don't count as values, since they need every mode to be real. With every imaginary mode, which is 0.2% of all, taken as a real one of the same size, the sums over the zone give a mean frequency of 161 cm⁻¹, a zero-point energy of 29.9 meV per atom, and at 298 K an entropy of 36.2 and a heat capacity of 23.5 J/(K·mol of atoms)."]}, "run_times": {"this_property": ["Our DFT code, r²SCAN single point, 9 runs (8 atoms, 144 k-points): 10 to 24 s each on 4 vCPUs (AMD EPYC), summing to 2.8 min.", "Our DFT code, r²SCAN single point, 22 runs: from 11 s (16 atoms, 72 k-points) to 46 s (32 atoms, 36 k-points) on 16 vCPUs (AMD EPYC), summing to 7.7 min.", "Our DFT code, r²SCAN DFPT permittivity and Born charges with their ground state (8 atoms, 100 k-points, further k-points of its own for the field's response): 56 s on 4 vCPUs (AMD EPYC).", "phonopy, phonon spectrum and thermal properties from given force constants (8 atoms): 2 s on 4 vCPUs (AMD EPYC).", "phonopy, phonon density of states from given force constants (8 atoms): 2 s on 4 vCPUs (AMD EPYC).", "phonopy, phonon dispersion from given force constants (8 atoms): 2 s on 4 vCPUs (AMD EPYC).", "Together these used 2.3 vCPU-hours."]}}